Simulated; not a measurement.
{"material": "Pm-3n Mo₃Ga(100) on Fm-3m NdSe(100)", "family": "joints between two conductors", "design": {"substrate": "NdSe", "film": "Mo3Ga", "fit": 1}, "method": "One abrupt interface between two stoichiometric slabs in vacuum, at 0 K, with the film strained to the substrate. Indices are on the axes of each space group's standard setting. Each crystal was relaxed beforehand in r²SCAN+rVV10 in VASP. The learned potential PET-MAD ranked its faces and endings, and with D3 chose the arrangement, and but for magnetic metals and some other magnets set the film's thinning and inner displacements and each slab's far face, which DFT holds as they are. r²SCAN+rVV10 in our DFT code (PAW, 480 eV, dipole correction) relaxed up to 6 Å on each side of the interface, and the same atoms of each slab alone, for up to three pairs of endings. The values are those of the pair with the highest work of separation less the cost of its two cuts, which is the potential's less what the bare slabs gain in DFT.", "check_against_measurements": {"summary": "The works were compared with published values for 30 pairs. The 6 pairs of solid elements, whose values rest on estimated surface energies, were 0.27 J/m² off (root mean square), but the 24 of a metal on a carbide, nitride or boride, mostly measured as liquid drops and then raised by 28% (the median by which the solid metals' calculated surface energies exceed their liquids' measured surface tensions), were 1.3 J/m² too high on average, and their differences hardly beat predicting none (1.15 against 1.26 J/m²). The work functions of 41 faces, nearly all of elements, were 0.31 eV off, and 0.11 eV too low on average. Works between other compounds, and the distance, are unchecked. About a fifth of the library was added after this comparison: most of its magnets, ordered alloys and semimetals, every crystal of over 24 atoms, and those with Pr, Nd or a noble gas.", "properties": {"work of separation": {"bar": "missed, with an error in a change of 1.18 J/m², against a bar of 0.45 and 1.44 for predicting no change", "least_change_taken_as_resolved": "1.45 J/m²"}, "contact potential": {"bar": "missed, with an error in a change of 0.41 eV, against a bar of 0.30 and 0.82 for predicting no change", "least_change_taken_as_resolved": "0.45 eV"}}}, "warnings": ["The 4f electrons of Nd are held in the core, as for a trivalent atom, by pslibrary's PAW files with an added f projector that was set by agreement with VASP.", "Nothing tests how far the two crystals would react in time, or whether this interface could be grown. Other faces, endings or oxygen contents can give very different values."], "substrate": {"formula": "NdSe", "space_group": "Fm-3m", "lattice_lengths_A": [5.956, 5.956, 5.956], "face": "(100)", "cells_in_the_ending": 1, "outer_planes_before_relaxing": "NdSe, NdSe at 3.0 Å", "on_the_relaxed_bare_face": "each element's outermost atom lies at a depth of 0.0 Å for Se and 0.4 Å for Nd", "bare_work_function_eV": 2.51}, "film": {"formula": "Mo3Ga", "space_group": "Pm-3n", "lattice_lengths_A": [4.935, 4.935, 4.935], "face": "(100)", "cells_in_the_ending": 1, "outer_planes_before_relaxing": "Mo, Mo₂Ga at 1.2 Å, Mo at 2.5 Å", "on_the_relaxed_bare_face": "each element's outermost atom lies at a depth of 0.0 Å for Mo and 1.0 Å for Ga", "note": "The lattice lengths are the unstrained crystal's, and the bare levels the strained film's.", "bare_work_function_eV": 4.14}, "fit": "4 cells of Mo₃Ga(100) on 5 of NdSe(100), with [001] along [01-3], in 88.7 Å² and 120 atoms; the film is strained by −4.6% and −4.6% in the plane and +2.6% along its normal", "values": {"work_of_separation_J_per_m2": 1.92, "shortest_distance_across_A": 2.61, "contact_potential_eV": 1.63}, "standard_errors": {"contact_potential_eV": 0.35, "shortest_distance_across_A": 0.13}, "definitions": {"work_of_separation_J_per_m2": "The energy to part the interface into two relaxed slabs, with the film still strained.", "shortest_distance_across_A": "The shortest distance between an atom of the substrate and one of the film.", "contact_potential_eV": "The film's work function less the substrate's, on the bare faces that join.", "standard_errors": "Rough allowances for tied endings, a field in a slab, charge in r²SCAN's bands or a semimetal's gap on the k-mesh. They aren't statistical, and leave out the method's own error."}, "search": ["the learned potential PET-MAD, with D3's dispersion, relaxed 32 placings of 2 pairs of endings, and has a work of separation of 2.03 J/m² for this one", "NdSe ends, before relaxing and in one cell of its face, in NdSe, NdSe at 3.0 Å", "Mo₃Ga ends, before relaxing and in one cell of its face, in Mo, Mo₂Ga at 1.2 Å, Mo at 2.5 Å", "the potential has no spin, and was given La in place of Nd"], "other_endings": ["in the same DFT with Mo₃Ga ending in Mo₂Ga, Mo at 1.2 Å, Mo₂Ga at 2.5 Å, which ranks 0.05 J/m² behind: contact potential +2.33 eV and work of separation 1.92 J/m², with a bare work function of 4.84 eV for Mo₃Ga and Ga–Nd nearest across (its joined cell's furthest atom, of Nd, moved 0.60 Å)", "another pair of endings ties with the first, in this ranking or in the potential's alone, so its values could have come first"], "bonding": "shortest distance across 2.61 Å (Mo–Se, the film's atom first); contacts within 1.17 times their covalent radii and 0.7 Å of both atoms' shortest: Mo–Se 4.5 per nm² at 2.61–2.72 Å, Mo–Nd 9.0 per nm² at 2.85–3.40 Å, Ga–Nd 4.5 per nm² at 3.11–3.60 Å", "structure": {"cell_A": [[4.212, 8.423, 0.0], [-8.423, 4.212, 0.0], [0.0, 0.0, 38.4]], "symbols": "Nd Se Nd Se Nd Se Nd Se Nd Se Nd Se Nd Se Nd Se Nd Se Nd Se Nd Se Nd Se Nd Se Nd Se Nd Se Nd Se Nd Se Nd Se Nd Se Nd Se Mo Mo Ga Mo Mo Mo Ga Mo Mo Mo Ga Mo Mo Mo Ga Mo Mo Mo Ga Mo Mo Mo Ga Mo Mo Mo Ga Mo Mo Mo Ga Mo Mo Mo Ga Mo Mo Mo Ga Mo Mo Mo Ga Mo Mo Mo Ga Mo Mo Mo Ga Mo Mo Mo Ga Mo Mo Mo Ga Mo Mo Mo Ga Mo Mo Mo Ga Mo Mo Mo Ga Mo Mo Mo Ga Mo Mo Mo Ga Mo", "substrate_atoms": 40, "positions_from_the_learned_potential_A": [[-2.11, 6.32, 7.95], [-4.21, 4.22, 7.63], [-4.21, 4.21, 10.82], [-2.11, 6.32, 10.86], [-2.09, 6.32, 13.87], [-4.21, 4.23, 13.98], [-4.33, 4.32, 17.34], [-2.0, 6.29, 16.85], [-2.11, 10.54, 7.95], [-4.21, 8.43, 7.63], [-4.21, 8.43, 10.82], [-2.11, 10.53, 10.86], [-2.1, 10.53, 13.82], [-4.21, 8.41, 13.98], [-4.08, 8.32, 17.34], [-2.11, 10.53, 16.71], [-6.32, 6.32, 7.95], [-0.0, 0.01, 7.63], [-0.0, 0.0, 10.82], [-6.32, 6.32, 10.86], [-6.33, 6.32, 13.87], [4.19, 8.42, 13.97], [4.13, 8.33, 17.34], [-6.42, 6.34, 16.85], [2.1, 6.32, 7.95], [-0.0, 4.22, 7.63], [-0.0, 4.21, 10.82], [2.11, 6.32, 10.86], [2.11, 6.3, 13.88], [0.0, 4.21, 13.95], [0.0, 4.21, 17.64], [2.1, 6.2, 16.88], [-2.11, 2.11, 7.95], [-0.0, 8.43, 7.63], [-0.0, 8.43, 10.82], [-2.11, 2.11, 10.86], [-2.1, 2.13, 13.88], [0.02, 8.43, 13.97], [0.07, 8.52, 17.35], [-2.1, 2.22, 16.88], [-1.07, 4.76, 30.39], [1.09, 3.68, 30.4], [1.06, 6.33, 30.77], [-1.04, 7.38, 29.43], [0.54, 5.29, 28.07], [1.58, 7.36, 28.07], [-2.1, 5.27, 28.0], [-1.04, 7.38, 26.82], [-1.05, 4.75, 25.56], [1.07, 3.69, 25.56], [1.06, 6.33, 25.56], [-1.05, 7.38, 24.29], [0.53, 5.29, 23.06], [1.59, 7.37, 23.03], [-2.1, 5.27, 23.07], [-1.06, 7.38, 21.77], [-1.04, 4.7, 20.67], [1.07, 3.74, 20.68], [0.97, 6.36, 20.31], [-1.26, 7.23, 19.25], [1.04, 8.97, 30.39], [3.19, 7.9, 30.4], [-1.04, 2.12, 30.77], [-3.15, 3.17, 29.43], [-1.56, 1.08, 28.07], [-0.52, 3.15, 28.07], [0.01, 9.48, 28.0], [-3.15, 3.17, 26.82], [1.06, 8.96, 25.56], [3.18, 7.9, 25.56], [-1.04, 2.12, 25.56], [-3.15, 3.16, 24.3], [-1.56, 1.07, 23.03], [-0.51, 3.15, 23.06], [0.01, 9.48, 23.05], [-3.1, 3.14, 21.77], [1.07, 8.98, 20.57], [3.17, 7.89, 20.59], [-0.93, 2.08, 20.31], [-3.12, 2.96, 19.29], [-5.28, 6.86, 30.39], [-3.13, 5.79, 30.4], [-3.15, 8.43, 30.77], [-5.26, 9.48, 29.43], [-3.67, 7.4, 28.07], [-2.63, 9.47, 28.07], [-6.31, 7.38, 28.0], [-5.25, 9.49, 26.82], [-5.26, 6.86, 25.56], [-3.14, 5.8, 25.56], [-3.15, 8.43, 25.56], [-5.25, 9.49, 24.3], [-3.67, 7.39, 23.01], [-2.63, 9.48, 23.02], [-6.29, 7.38, 23.07], [-5.29, 9.52, 21.77], [-5.27, 6.85, 20.52], [-3.13, 5.8, 20.54], [-3.21, 8.48, 20.42], [-5.28, 9.66, 19.29], [-3.17, 11.07, 30.39], [-1.02, 10.0, 30.4], [-5.26, 4.22, 30.77], [-7.36, 5.27, 29.43], [-5.77, 3.18, 28.07], [-4.73, 5.26, 28.07], [-4.2, 11.59, 28.0], [-7.36, 5.27, 26.82], [-3.15, 11.07, 25.56], [-1.04, 10.01, 25.56], [-5.25, 4.22, 25.56], [-7.35, 5.27, 24.29], [-5.76, 3.17, 23.02], [-4.73, 5.26, 23.01], [-4.19, 11.59, 23.05], [-7.34, 5.27, 21.77], [-3.14, 11.12, 20.52], [-1.05, 9.96, 20.55], [-5.18, 4.17, 20.41], [-7.13, 5.42, 19.25]], "relaxed_positions_A": [[-2.11, 6.32, 7.95], [-4.21, 4.22, 7.63], [-4.21, 4.21, 10.82], [-2.11, 6.32, 10.86], [-2.08, 6.33, 13.79], [-4.21, 4.24, 13.9], [-4.4, 4.38, 17.21], [-1.92, 6.32, 16.7], [-2.11, 10.54, 7.95], [-4.21, 8.43, 7.63], [-4.21, 8.43, 10.82], [-2.11, 10.53, 10.86], [-2.1, 10.53, 13.78], [-4.21, 8.4, 13.9], [-4.01, 8.26, 17.21], [-2.11, 10.53, 16.6], [-6.32, 6.32, 7.95], [-0.0, 0.01, 7.63], [-0.0, 0.0, 10.82], [-6.32, 6.32, 10.86], [-6.34, 6.31, 13.79], [4.19, 8.42, 13.9], [4.08, 8.27, 17.22], [-6.5, 6.32, 16.69], [2.1, 6.32, 7.95], [-0.0, 4.22, 7.63], [-0.0, 4.21, 10.82], [2.11, 6.32, 10.86], [2.11, 6.29, 13.81], [0.0, 4.21, 13.86], [0.0, 4.21, 17.54], [2.11, 6.16, 16.74], [-2.11, 2.11, 7.95], [-0.0, 8.43, 7.63], [-0.0, 8.43, 10.82], [-2.11, 2.11, 10.86], [-2.11, 2.13, 13.81], [0.03, 8.43, 13.9], [0.13, 8.58, 17.21], [-2.11, 2.27, 16.74], [-1.07, 4.75, 30.33], [1.08, 3.68, 30.33], [1.06, 6.32, 30.71], [-1.05, 7.37, 29.37], [0.54, 5.28, 28.01], [1.58, 7.36, 28.01], [-2.1, 5.27, 27.94], [-1.05, 7.37, 26.76], [-1.05, 4.74, 25.49], [1.06, 3.68, 25.49], [1.06, 6.32, 25.49], [-1.05, 7.38, 24.21], [0.53, 5.28, 22.97], [1.58, 7.36, 22.93], [-2.11, 5.25, 22.99], [-1.11, 7.36, 21.69], [-1.06, 4.69, 20.54], [1.07, 3.74, 20.54], [0.92, 6.36, 20.27], [-1.38, 7.05, 19.15], [1.04, 8.96, 30.33], [3.19, 7.89, 30.33], [-1.05, 2.11, 30.71], [-3.16, 3.16, 29.37], [-1.57, 1.07, 28.01], [-0.53, 3.14, 28.01], [0.01, 9.48, 27.94], [-3.15, 3.16, 26.76], [1.05, 8.95, 25.49], [3.17, 7.9, 25.49], [-1.05, 2.11, 25.49], [-3.15, 3.15, 24.22], [-1.57, 1.07, 22.93], [-0.51, 3.14, 22.97], [-0.01, 9.47, 22.96], [-3.13, 3.11, 21.68], [1.04, 8.94, 20.46], [3.18, 7.91, 20.46], [-0.91, 2.07, 20.26], [-3.09, 2.82, 19.21], [-5.28, 6.85, 30.33], [-3.13, 5.78, 30.33], [-3.15, 8.43, 30.71], [-5.26, 9.48, 29.37], [-3.67, 7.39, 28.01], [-2.63, 9.46, 28.01], [-6.31, 7.37, 27.94], [-5.26, 9.48, 26.76], [-5.26, 6.85, 25.49], [-3.15, 5.79, 25.49], [-3.15, 8.43, 25.49], [-5.26, 9.49, 24.22], [-3.67, 7.39, 22.92], [-2.64, 9.47, 22.91], [-6.3, 7.39, 22.99], [-5.28, 9.53, 21.68], [-5.27, 6.85, 20.47], [-3.14, 5.78, 20.47], [-3.24, 8.49, 20.22], [-5.33, 9.81, 19.22], [-3.18, 11.07, 30.33], [-1.02, 9.99, 30.33], [-5.26, 4.21, 30.71], [-7.37, 5.27, 29.37], [-5.78, 3.18, 28.01], [-4.74, 5.25, 28.01], [-4.21, 11.58, 27.94], [-7.36, 5.27, 26.76], [-3.16, 11.06, 25.49], [-1.04, 10.0, 25.49], [-5.26, 4.21, 25.49], [-7.36, 5.26, 24.21], [-5.77, 3.17, 22.91], [-4.74, 5.25, 22.92], [-4.19, 11.6, 22.96], [-7.3, 5.28, 21.69], [-3.15, 11.11, 20.39], [-1.05, 9.95, 20.39], [-5.17, 4.15, 20.23], [-7.03, 5.59, 19.14]], "largest_force_eV_per_A": 0.057}, "run_times": ["structure search with the learned potential PET-MAD and D3 (120 atoms): 190 s on 16 vCPUs (AMD EPYC).", "r²SCAN+rVV10 relaxation of a slab in our DFT code, 5 runs (40 to 120 atoms): 29 to 952 s each on 16 vCPUs (AMD EPYC, Intel Xeon).", "r²SCAN+rVV10 single point of a slab in our DFT code, 5 runs (40 to 120 atoms): 68 to 486 s each on 16 vCPUs (AMD EPYC)."]}